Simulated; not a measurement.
{"formula": "WB2", "space_group": "P6_3/mmc", "property": "relaxed structure and ground state", "method": {"name": "optB88-vdW", "program": "VASP 6.6.1", "in_general": "The crystal is relaxed with density functional theory in VASP, a plane-wave PAW code, using optB88-vdW, a nonlocal van der Waals functional, with spin. DFT starts from a learned potential's guess (PET-MAD or PET-OMat) where that lies near the starting structure, and from the starting structure too where the guess goes far. A few collinear magnetic orders are tried wherever a moment survives, and the relaxation keeps the starting symmetry unless such an order lowers it. All this is at 0 K, for perfectly ordered crystals, without zero-point energy, spin–orbit coupling or a Hubbard U. VASP gives the energies, forces and stresses, and our own optimiser moves the atoms and the cell, with the stress corrected for the finite cutoff.", "caveats": ["This compound was long called W₂B₅, but is now known to be W₂B₄."]}, "values": {"volume_Å3_per_atom": 9.28, "density_g_per_cm3": 12.25, "formation_energy_eV_per_atom": -0.291, "band_gap_eV": 0.0, "magnetic_order": "none"}, "structure": {"cell": {"a": 3.016, "c": 14.134}, "sites": [["W", "4f", "1/3", "2/3", 0.6343], ["B", "2b", 0, 0, 0.25], ["B", "2c", "1/3", "2/3", 0.25], ["B", "4f", "1/3", "2/3", 0.0227]], "relaxed_in": "optB88-vdW", "starting_structure": "a calculated one from the Materials Project", "before_relaxation": {"space_group": "P6_3/mmc", "cell": {"a": 3.015, "c": 13.957}, "sites": [["W", "4f", "1/3", "2/3", 0.6356], ["B", "2b", 0, 0, 0.25], ["B", "2c", "1/3", "2/3", 0.25], ["B", "4f", "1/3", "2/3", 0.0233]]}}, "measured": ["Measured at an unlisted temperature: a = 2.983 Å and c = 13.879 Å (Arkiv foer Kemi 30, 115, 1969; COD 1510852). The relaxed volume is 4.1% larger. In the measured cell, the relaxed fractional coordinates put every atom within 0.05 Å of its measured place."], "notes_on_the_results": {"notes": ["Relaxed WB₂: space group P6_3/mmc, 12 atoms in the primitive cell, 9.28 Å³ per atom, 12.25 g/cm³", "Neighbours: W has 10 B (1 at 2.22, 3 at 2.35 and 6 at 2.39 Å) and 7 W (6 at 3.02 and 1 at 3.27 Å). B1 has 3 B at 1.74 Å and 6 W at 2.39 Å. B2 has 3 B at 1.74 Å and 6 W at 2.39 Å. B3 has 3 B at 1.86 Å and 4 W (1 at 2.22 and 3 at 2.35 Å).", "Formation energy: −0.291 eV per atom, from bcc W (space group Im-3m) and α-rhombohedral B (space group R-3m).", "Magnetism: no moments. No lower state came from starting with parallel spins.", "Band gap (optB88-vdW): none, so it is a metal. The density of states at the Fermi level, averaged over about 0.1 eV, is 0.26 per eV per atom."]}, "run_times": {"this_calculation": ["The learned potential PET-MAD, first guess at the structure, which DFT may not use (12 atoms): 14 s on 4 vCPUs (Intel Xeon).", "VASP, optB88-vdW single point, 4 runs (12 atoms): from 45 s (72 k-points, spin-polarised, light settings) to 78 s (363 k-points, spin-polarised, light settings) on 16 vCPUs, summing to 4.2 min.", "The learned potential PET-OMat, finite-difference Hessian to precondition DFT's relaxation, 2 runs (12 atoms): 10 to 11 s each on 4 vCPUs (Intel Xeon).", "VASP, optB88-vdW relaxation, 2 runs (12 atoms, 3 steps): 90 s (300 k-points) and 2.2 min (507 k-points) on 16 vCPUs.", "VASP, optB88-vdW single point with band energies (12 atoms, 507 k-points, bands at 114 k-points): 2.0 min on 16 vCPUs (Intel Xeon).", "Together these used 2.7 vCPU-hours."]}}